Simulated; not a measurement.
{"formula": "ThS2", "space_group": "Pnma", "property": "relaxed structure and ground state", "method": {"name": "PBE", "program": "VASP 6.6.1", "in_general": "The crystal is relaxed with density functional theory in VASP, a plane-wave PAW code, using PBE, a GGA functional, with spin. DFT starts from a learned potential's guess (PET-MAD or PET-OMat) where that lies near the starting structure, and from the starting structure too where the guess goes far. A few collinear magnetic orders are tried wherever a moment survives, and the relaxation keeps the starting symmetry unless such an order lowers it. All this is at 0 K, for perfectly ordered crystals, without zero-point energy, spin–orbit coupling, a Hubbard U or long-range dispersion forces. VASP gives the energies, forces and stresses, and our own optimiser moves the atoms and the cell, with the stress corrected for the finite cutoff."}, "notes": ["Thorium has no stable isotope, so this crystal is radioactive."], "values": {"volume_Å3_per_atom": 22.6, "density_g_per_cm3": 7.25, "formation_energy_eV_per_atom": -1.997, "band_gap_eV": 1.05, "least_direct_gap_eV": 1.05, "magnetic_order": "none"}, "structure": {"cell": {"a": 7.283, "b": 4.302, "c": 8.656}, "sites": [["Th", "4c", 0.2502, 0.25, 0.1171], ["S", "4c", 0.3606, 0.25, 0.429], ["S", "4c", 0.4726, 0.25, 0.8352]], "relaxed_in": "PBE", "starting_structure": "a measured one from the Crystallography Open Database", "before_relaxation": {"space_group": "Pnma", "cell": {"a": 7.267, "b": 4.273, "c": 8.615}, "sites": [["Th", "4c", 0.2474, 0.25, 0.1198], ["S", "4c", 0.3597, 0.25, 0.4302], ["S", "4c", 0.4703, 0.25, 0.8338]]}}, "measured": ["Measured at an unlisted temperature: a = 7.267 Å, b = 4.273 Å and c = 8.615 Å (Zeitschrift für Naturforschung A 39, 778, 1984; COD 7222862). The relaxed volume is 1.4% larger. In the measured cell, the relaxed fractional coordinates put every atom within 0.04 Å of its measured place."], "notes_on_the_results": {"notes": ["Relaxed ThS₂: space group Pnma, 12 atoms in the primitive cell, 22.60 Å³ per atom, 7.25 g/cm³", "Neighbours: Th has 9 S at 2.82 to 3.29 Å. S1 has 4 Th (3 at 2.82 and 1 at 2.87 Å). S2 has 5 Th (1 at 2.93, 2 at 2.98 and 2 at 3.29 Å).", "Formation energy: −1.997 eV per atom, from fcc Th (space group Fm-3m) and orthorhombic S₈ (space group Fddd).", "Magnetism: no moments survive from a start with parallel spins.", "Band gap (PBE): 1.05 eV, direct, at Γ."]}, "run_times": {"this_calculation": ["VASP, PBE single point, 2 runs (12 atoms): 55 s (24 k-points, spin-polarised, light settings) and 74 s (72 k-points) on 16 vCPUs (AMD EPYC).", "The learned potential PET-OMat, finite-difference Hessian to precondition DFT's relaxation (12 atoms): 17 s on 4 vCPUs (Intel Xeon).", "VASP, PBE relaxation (12 atoms, 40 k-points, 4 steps): 1.8 min on 16 vCPUs (AMD EPYC).", "VASP, PBE single point with band energies (12 atoms, 32 k-points, bands at 83 k-points): 78 s on 16 vCPUs (AMD EPYC).", "Together these used 84 vCPU-minutes."]}}